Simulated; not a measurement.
{"series": "K on Pb's site in different crystals", "what_changes": "the host, in order of its band gap", "about": "These values are gathered from the members' own records, and the series may have further members that aren't given here. A pair of members is compared in the methods that have both. The methods disagree on it if two put it in opposite orders, each by more than any stated margin, and it's otherwise too close to tell if one is within that margin. Signs are counted likewise. A percentage is null where the mean size is within the margin. Agreement between methods doesn't show that they're right.", "quantities": [{"quantity": "the donor level, at which it stops being positive, in eV below the conduction-band bottom", "methods_and_checks": ["Each member is one guest atom in a supercell at one k-point, corrected for the cell's size, and usually by a larger cell in r²SCAN, which in narrow gaps has four. With VASP its structures were searched for in PBEsol and relaxed in r²SCAN, with rVV10 where that is named. The hybrids HSE06 and DD-RSH-CAM, in our DFT code, start mainly from those and from each other's, and r²SCAN's levels are set against HSE06's band edges, so the three aren't independent. Spin–orbit coupling is left out. Where an element has several sites, members may be on different ones. A value that isn't settled is left out, and the members' own records have further doubts. On 104 measured levels r²SCAN was 14% of the gap off on average, which passed our mark. It missed on 3d metals on a site and in Ge. On 105 measured levels HSE06 was 13% of the gap off on average, which passed our mark. It missed on 3d metals on a site, on interstitials and in Ge. On 98 measured levels DD-RSH-CAM was 16% of the gap off on average, which passed our mark. It missed on 3d metals on a site, on interstitials, in Ge, on single acceptors, on interstitial hydrogen and on 3d metals. The tests of the method as it's run here weren't blind: the calculation, and our rules for which values count, were refined after results on those cases had been seen, though nothing was fitted to them. In earlier blind tests against measurement, all three passed our mark on hydrogen and missed it on single donors, and r²SCAN passed it on 3d metals and missed it on single acceptors. A level in the gap is never negative, so the tally of signs says nothing here."], "members": [{"member": "PbSe (Fm-3m)", "note": "None was found in each method."}, {"member": "PbS (Fm-3m)", "note": "None was found in each method."}, {"member": "PbTiO3 (P4mm)", "note": "It is (+1/−1) in DD-RSH-CAM. None was found in r²SCAN and HSE06.", "DD-RSH-CAM": 3.81}, {"member": "PbZrO3 (Pbam)", "note": "It is (+1/−1) in r²SCAN. It is (+3/−1) in HSE06 and DD-RSH-CAM. The host is probably unstable at 0 K. It was also given starting structures that our other runs suggested, which other members may have lacked.", "r²SCAN": 3.42, "HSE06": 3.54, "DD-RSH-CAM": 3.75}]}, {"quantity": "the acceptor level, at which it turns negative, in eV above the valence-band top", "methods_and_checks": ["Each member is one guest atom in a supercell at one k-point, corrected for the cell's size, and usually by a larger cell in r²SCAN, which in narrow gaps has four. With VASP its structures were searched for in PBEsol and relaxed in r²SCAN, with rVV10 where that is named. The hybrids HSE06 and DD-RSH-CAM, in our DFT code, start mainly from those and from each other's, and r²SCAN's levels are set against HSE06's band edges, so the three aren't independent. Spin–orbit coupling is left out. Where an element has several sites, members may be on different ones. A value that isn't settled is left out, and the members' own records have further doubts. On 104 measured levels r²SCAN was 14% of the gap off on average, which passed our mark. It missed on 3d metals on a site and in Ge. On 105 measured levels HSE06 was 13% of the gap off on average, which passed our mark. It missed on 3d metals on a site, on interstitials and in Ge. On 98 measured levels DD-RSH-CAM was 16% of the gap off on average, which passed our mark. It missed on 3d metals on a site, on interstitials, in Ge, on single acceptors, on interstitial hydrogen and on 3d metals. The tests of the method as it's run here weren't blind: the calculation, and our rules for which values count, were refined after results on those cases had been seen, though nothing was fitted to them. In earlier blind tests against measurement, all three passed our mark on hydrogen and missed it on single donors, and r²SCAN passed it on 3d metals and missed it on single acceptors. A level in the gap is never negative, so the tally of signs says nothing here."], "members": [{"member": "PbSe (Fm-3m)", "note": "A hydrogen-like model gives it in each method.", "r²SCAN+rVV10": 0.0, "HSE06": 0.0, "DD-RSH-CAM": 0.0}, {"member": "PbS (Fm-3m)", "note": "A hydrogen-like model gives it in each method.", "r²SCAN+rVV10": 0.0, "HSE06": 0.0, "DD-RSH-CAM": 0.0}, {"member": "PbTiO3 (P4mm)", "note": "It is (+1/−1) in DD-RSH-CAM. A hydrogen-like model gives it in r²SCAN and HSE06.", "r²SCAN": 0.01, "HSE06": 0.0, "DD-RSH-CAM": 0.05}, {"member": "PbZrO3 (Pbam)", "note": "It is (+1/−1) in r²SCAN. It is (+3/−1) in HSE06 and DD-RSH-CAM. The host is probably unstable at 0 K. It was also given starting structures that our other runs suggested, which other members may have lacked.", "r²SCAN": 0.44, "HSE06": 0.39, "DD-RSH-CAM": 0.67}], "agreement": {"margin": 0.05, "all methods": {"on_each_member's_sign": {"agree": 1, "disagree": 0, "too_close_to_tell": 3}, "on_each_pair's_order": {"agree": 3, "disagree": 0, "too_close_to_tell": 3}}, "DD-RSH-CAM against HSE06": {"on_each_member's_sign": {"agree": 1, "disagree": 0, "too_close_to_tell": 3}, "on_each_pair's_order": {"agree": 3, "disagree": 0, "too_close_to_tell": 3}, "mean_difference": 0.0825, "mean_absolute_difference_as_percent_of_the_mean_size": 84.6, "mean_absolute_difference_in_changes_between_members_as_percent_of_their_mean_size": 76.1}, "r²SCAN+rVV10 against HSE06": {"on_each_member's_sign": {"agree": 0, "disagree": 0, "too_close_to_tell": 2}, "on_each_pair's_order": {"agree": 0, "disagree": 0, "too_close_to_tell": 1}, "mean_difference": 0.0, "mean_absolute_difference_as_percent_of_the_mean_size": null, "mean_absolute_difference_in_changes_between_members_as_percent_of_their_mean_size": null}, "r²SCAN against HSE06": {"on_each_member's_sign": {"agree": 1, "disagree": 0, "too_close_to_tell": 1}, "on_each_pair's_order": {"agree": 1, "disagree": 0}, "mean_difference": 0.03, "mean_absolute_difference_as_percent_of_the_mean_size": 15.4, "mean_absolute_difference_in_changes_between_members_as_percent_of_their_mean_size": 10.3}}}, {"quantity": "formation energy from the elements at 0 K, with the Fermi level in mid-gap, in eV", "methods_and_checks": ["The guest comes from its element at 0 K, and any atom that it replaces returns to its own, so no compound limits their chemical potentials. The Fermi level is in the middle of HSE06's gap, and each method has its own lowest charge there. The elements have r²SCAN's structures and magnetic orders in each method, but for weak moments and moves worth under 0.05 eV, and any change that r²SCAN found in a larger supercell is added in each. Unless it's noted otherwise, the r²SCAN and rev-vdW-DF2 values are VASP's, shifted by our DFT code's difference from it on single points in r²SCAN. The HSE06 value comes from the same code and supercells as its levels, with no dispersion forces. The rev-vdW-DF2 value comes from single points in VASP on r²SCAN's structures and spins, at each charge within 0.5 eV of the lowest in r²SCAN. HSE06's and rev-vdW-DF2's formation energies haven't been checked against measurements."], "members": [{"member": "PbSe (Fm-3m)", "r²SCAN+rVV10": -1.31, "HSE06": -1.16, "rev-vdW-DF2": -1.21}, {"member": "PbS (Fm-3m)", "r²SCAN+rVV10": -1.43, "HSE06": -1.3, "rev-vdW-DF2": -1.37}, {"member": "PbTiO3 (P4mm)", "r²SCAN": -1.4, "HSE06": -1.4, "rev-vdW-DF2": -1.48}, {"member": "PbZrO3 (Pbam)", "note": "The host is probably unstable at 0 K. It was also given starting structures that our other runs suggested, which other members may have lacked.", "r²SCAN": -1.55, "HSE06": -1.62, "rev-vdW-DF2": -1.58}], "agreement": {"margin": 0.1, "all methods": {"on_each_member's_sign": {"agree": 4, "disagree": 0}, "on_each_pair's_order": {"agree": 4, "disagree": 0, "too_close_to_tell": 2}}, "rev-vdW-DF2 against HSE06": {"on_each_member's_sign": {"agree": 4, "disagree": 0}, "on_each_pair's_order": {"agree": 4, "disagree": 0, "too_close_to_tell": 2}, "mean_difference": -0.04, "mean_absolute_difference_as_percent_of_the_mean_size": 4.4, "mean_absolute_difference_in_changes_between_members_as_percent_of_their_mean_size": 25.7}, "r²SCAN+rVV10 against HSE06": {"on_each_member's_sign": {"agree": 2, "disagree": 0}, "on_each_pair's_order": {"agree": 1, "disagree": 0}, "mean_difference": -0.14, "mean_absolute_difference_as_percent_of_the_mean_size": 11.4, "mean_absolute_difference_in_changes_between_members_as_percent_of_their_mean_size": 14.3}, "r²SCAN against HSE06": {"on_each_member's_sign": {"agree": 2, "disagree": 0}, "on_each_pair's_order": {"agree": 1, "disagree": 0}, "mean_difference": 0.035, "mean_absolute_difference_as_percent_of_the_mean_size": 2.3, "mean_absolute_difference_in_changes_between_members_as_percent_of_their_mean_size": 31.8}}}]}